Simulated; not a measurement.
{"series": "Core levels after a step on bare Ir(111): WF₆ loses one F after another, the first as it arrives from the gas", "what_changes": "the number of ligands already lost", "about": "These values are gathered from the members' own records, and the series may have further members that aren't given here. A pair of members is compared in the methods that have both. The methods disagree on it if two put it in opposite orders, each by more than any stated margin, and it's otherwise too close to tell if one is within that margin. Signs are counted likewise. A percentage is null where the mean size is within the margin. Agreement between methods doesn't show that they're right.", "quantities": [{"quantity": "W 4f7/2 binding energy from the Fermi level, in eV", "methods_and_checks": ["Plane-wave PAW DFT in VASP 6.6.1, as the difference of total energies with and without a core hole, corrected on a surface for the hole's periodic images. Each functional takes the same structure, which r²SCAN+rVV10 in our DFT code relaxed, mostly from a learned potential's proposal. Each element's binding energies are tied to one measured line, so the functionals' agreement on their size shows little, and it's their changes between members that test them. The runs have a frozen core, and on our test molecules r²SCAN's 2p shifts of Al, Si, P and S were on average 6 to 7% larger than all-electron PySCF's, by up to 0.6 eV, and some metals' were off by as large a share or more. A small shift whose initial- and final-state parts nearly cancel can be off by a larger one. A member with unlike atoms of an element gives the sort that its note names. Unless the quantity names an element, that atom can be of another element from one member to the next, as the one that binds comes first. Outside metals each face has its own zero, its vacuum level, so a change of binding energy between faces includes that of their potentials, and spectra wouldn't show it as it stands. Members can differ in their site and coverage, and their own records have the known errors."], "members": [{"member": "0", "note": "4f7/2 of W in F5W, bonded to 5 F, and to Ir of the surface; its sort is unchecked against measurements", "r²SCAN": 34.24, "RPBE": 34.02, "PBEsol": 33.97}, {"member": "1", "note": "4f7/2 of W in F4W, bonded to 4 F, and to Ir of the surface; its sort is unchecked against measurements", "r²SCAN": 34.25, "RPBE": 34.04, "PBEsol": 33.99}], "agreement": {"margin": 0.1, "all methods": {"on_each_member's_sign": {"agree": 2, "disagree": 0}, "on_each_pair's_order": {"agree": 0, "disagree": 0, "too_close_to_tell": 1}}, "RPBE against r²SCAN": {"on_each_member's_sign": {"agree": 2, "disagree": 0}, "on_each_pair's_order": {"agree": 0, "disagree": 0, "too_close_to_tell": 1}, "mean_difference": -0.215, "mean_absolute_difference_as_percent_of_the_mean_size": 0.6, "mean_absolute_difference_in_changes_between_members_as_percent_of_their_mean_size": null}, "PBEsol against r²SCAN": {"on_each_member's_sign": {"agree": 2, "disagree": 0}, "on_each_pair's_order": {"agree": 0, "disagree": 0, "too_close_to_tell": 1}, "mean_difference": -0.265, "mean_absolute_difference_as_percent_of_the_mean_size": 0.8, "mean_absolute_difference_in_changes_between_members_as_percent_of_their_mean_size": null}}}, {"quantity": "F 1s binding energy from the Fermi level, in eV", "methods_and_checks": ["Plane-wave PAW DFT in VASP 6.6.1, as the difference of total energies with and without a core hole, corrected on a surface for the hole's periodic images. Each functional takes the same structure, which r²SCAN+rVV10 in our DFT code relaxed, mostly from a learned potential's proposal. Each element's binding energies are tied to one measured line, so the functionals' agreement on their size shows little, and it's their changes between members that test them. The runs have a frozen core, and on our test molecules r²SCAN's 2p shifts of Al, Si, P and S were on average 6 to 7% larger than all-electron PySCF's, by up to 0.6 eV, and some metals' were off by as large a share or more. A small shift whose initial- and final-state parts nearly cancel can be off by a larger one. A member with unlike atoms of an element gives the sort that its note names. Unless the quantity names an element, that atom can be of another element from one member to the next, as the one that binds comes first. Outside metals each face has its own zero, its vacuum level, so a change of binding energy between faces includes that of their potentials, and spectra wouldn't show it as it stands. Members can differ in their site and coverage, and their own records have the known errors."], "members": [{"member": "0", "note": "1s of F, bonded to Ir of the surface; its sort is unchecked against measurements", "r²SCAN": 681.73, "RPBE": 681.87, "PBEsol": 681.94}, {"member": "1", "note": "1s of F, bonded to Ir of the surface; its sort is unchecked against measurements", "r²SCAN": 681.68, "RPBE": 681.82, "PBEsol": 681.91}], "agreement": {"margin": 0.1, "all methods": {"on_each_member's_sign": {"agree": 2, "disagree": 0}, "on_each_pair's_order": {"agree": 0, "disagree": 0, "too_close_to_tell": 1}}, "RPBE against r²SCAN": {"on_each_member's_sign": {"agree": 2, "disagree": 0}, "on_each_pair's_order": {"agree": 0, "disagree": 0, "too_close_to_tell": 1}, "mean_difference": 0.14, "mean_absolute_difference_as_percent_of_the_mean_size": 0.0, "mean_absolute_difference_in_changes_between_members_as_percent_of_their_mean_size": null}, "PBEsol against r²SCAN": {"on_each_member's_sign": {"agree": 2, "disagree": 0}, "on_each_pair's_order": {"agree": 0, "disagree": 0, "too_close_to_tell": 1}, "mean_difference": 0.22, "mean_absolute_difference_as_percent_of_the_mean_size": 0.0, "mean_absolute_difference_in_changes_between_members_as_percent_of_their_mean_size": null}}}, {"quantity": "shift from the substrate's own line, of a surface atom that the species has changed, in eV", "methods_and_checks": ["Plane-wave PAW DFT in VASP 6.6.1, as the difference of total energies with and without a core hole, corrected on a surface for the hole's periodic images. Each functional takes the same structure, which r²SCAN+rVV10 in our DFT code relaxed, mostly from a learned potential's proposal. Each element's binding energies are tied to one measured line, so the functionals' agreement on their size shows little, and it's their changes between members that test them. The runs have a frozen core, and on our test molecules r²SCAN's 2p shifts of Al, Si, P and S were on average 6 to 7% larger than all-electron PySCF's, by up to 0.6 eV, and some metals' were off by as large a share or more. A small shift whose initial- and final-state parts nearly cancel can be off by a larger one. A member with unlike atoms of an element gives the sort that its note names. Unless the quantity names an element, that atom can be of another element from one member to the next, as the one that binds comes first. Outside metals each face has its own zero, its vacuum level, so a change of binding energy between faces includes that of their potentials, and spectra wouldn't show it as it stands. Members can differ in their site and coverage, and their own records have the known errors."], "members": [{"member": "0", "note": "4f7/2 of surface Ir bonded to 9 Ir, and to F of the species; the mean of 2 at -0.25 and 1 at 0.14 in r²SCAN; its sort is unchecked against measurements", "r²SCAN": -0.12, "RPBE": -0.13, "PBEsol": -0.12}, {"member": "1", "note": "4f7/2 of surface Ir bonded to 9 Ir, and to F of the species; its sort is unchecked against measurements", "r²SCAN": 0.11, "RPBE": 0.11, "PBEsol": 0.13}], "agreement": {"margin": 0.1, "all methods": {"on_each_member's_sign": {"agree": 2, "disagree": 0}, "on_each_pair's_order": {"agree": 1, "disagree": 0}}, "RPBE against r²SCAN": {"on_each_member's_sign": {"agree": 2, "disagree": 0}, "on_each_pair's_order": {"agree": 1, "disagree": 0}, "mean_difference": -0.005, "mean_absolute_difference_as_percent_of_the_mean_size": 4.3, "mean_absolute_difference_in_changes_between_members_as_percent_of_their_mean_size": 4.3}, "PBEsol against r²SCAN": {"on_each_member's_sign": {"agree": 2, "disagree": 0}, "on_each_pair's_order": {"agree": 1, "disagree": 0}, "mean_difference": 0.01, "mean_absolute_difference_as_percent_of_the_mean_size": 8.7, "mean_absolute_difference_in_changes_between_members_as_percent_of_their_mean_size": 8.7}}}]}